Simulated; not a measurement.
{"formula": "Sr4BiTe3", "space_group": "Pm-3m", "property": "magnetic moments under pressure", "method": {"name": "r²SCAN+rVV10, from cells of slightly less and more volume with the shape and atoms relaxed, at 0 K", "program": "dft", "known_error": "In our tests of r²SCAN on three strongly magnetic metals, the net moment's fall with pressure was within 12% of the measured one in two of them, but three times too small in YFe₂, and in 29 crystals whose d ln m/d ln V was 1 or more, another meta-GGA found no magnetic order in half, and typically differed by a factor of two in the rest."}, "notes": ["The values leave out spin–orbit coupling."], "caution": "The crystal's structure or ground state is in some doubt; see the notes after the results.", "structure": {"cell": {"a": 6.694}, "sites": [["Sr", "1a", 0, 0, 0], ["Sr", "3c", 0, 0.5, 0.5], ["Bi", "1b", 0.5, 0.5, 0.5], ["Te", "3d", 0.5, 0, 0]], "relaxed_in": "r²SCAN+rVV10", "starting_structure": "a calculated one from the Alexandria database"}, "values": {"log_moment_slope_with_log_volume": null, "hydrostatic_bulk_modulus_GPa": 34.6}, "ground_state": {"method": "r²SCAN+rVV10", "program": "dft", "energy_above_hull_meV_per_atom": 105, "magnetic_order": "ferromagnetic", "kind_of_order_is_decided_in_this_method": false}, "notes_on_the_results": {"notes": ["With 2% less and more volume (steps of 0.02 in ln V), and the shape and atoms relaxed, in the same magnetic order, the pressure changes by +0.72 and −0.66 GPa, which is a bulk modulus of 34.6 GPa.", "The moments are too weak for a slope, at 0.017 μB per atom. From the squeezed cell to the stretched one, the integral of the spin density's size is 0.013, 0.017 and 0.022 μB per atom.", "The remaining notes are on the crystal's structure and ground state.", "The magnetic order is undecided, since the lowest states are too close to rank with confidence. DFT often gives a metal weak moments that the real one lacks, so this one's may not be real.", "Spin–orbit coupling takes the ground state's density of states at the Fermi level from 0.55 to 0.36 per eV per atom. So large a change may come from a sharp peak, and is then unreliable."]}, "run_times": {"this_property": ["r²SCAN+rVV10 relaxation in a fixed cell, 3 runs (8 atoms, 500 k-points, spin-polarised, 1 step): 6 to 44 s each on 16 vCPUs, summing to 56 s."]}}